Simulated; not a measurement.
{"formula": "CeY2Cu2Al7", "space_group": "R-3m", "property": "plasma frequency and Fermi velocity", "method": {"name": "r²SCAN", "program": "The DFT code and BoltzTraP2 26.3.1", "known_error": "In our tests on 28 metals, its plasma frequencies missed the measured ones by 13% in the median and were mostly too high, most of all in the magnets Fe and FeSn, at 1.7 and 2.6 times the measured."}, "notes": ["BoltzTraP2 interpolated the bands from 1064 irreducible k-points. The sums over the Fermi surface are at 300 K, without spin–orbit coupling. The plasma frequency is Drude's, unscreened. All electrons are taken to have one mean free path λ, which isn't calculated. Correlations that make electrons heavier are left out.", "These are the figures of the magnetic order that is given, and can change much with that order.", "Where Ce's 4f states lie at the Fermi level, their correlation can make the real velocity and plasma frequency far lower.", "The remaining notes are on the crystal's structure and ground state.", "r²SCAN leaves the 4f electron of trivalent Ce at the Fermi level, which can make an insulator a metal. A partly filled 4f shell has several states in r²SCAN, and a calculation can end in one that is up to 0.1 eV per atom above the lowest.", "r²SCAN can give a metal moments that are too large, or that the real one lacks, and can choose the wrong order."], "caution": "The crystal's structure or ground state is in some doubt; see the notes after the results.", "values": {"plasma_frequency_eV": 3.1, "rms_fermi_velocity_1e5_m_per_s": 3.89, "resistivity_times_mean_free_path_1e-16_ohm_m2": 21.5, "lowest_plasma_frequency_eV": 2.39, "highest_plasma_frequency_eV": 3.39, "resistivity_times_mean_free_path_along_best_axis_1e-16_ohm_m2": 17.9, "resistivity_times_mean_free_path_along_worst_axis_1e-16_ohm_m2": 36.4}, "structure": {"cell": {"a": 5.513, "c": 25.504}, "sites": [["Ce", "3a", 0, 0, 0], ["Y", "6c", 0, 0, 0.1418], ["Cu", "6c", 0, 0, 0.3353], ["Al", "3b", 0, 0, 0.5], ["Al", "18h", 0.1637, 0.8363, 0.2545]], "relaxed_in": "r²SCAN", "starting_structure": "a calculated one from the Open Quantum Materials Database"}, "ground_state": {"method": "r²SCAN", "program": "dft", "energy_above_hull_meV_per_atom": 0, "magnetic_order": "antiferromagnetic", "kind_of_order_is_decided_in_this_method": false}, "notes_on_the_results": {"notes": ["The plasma frequency is 3.39 eV in the ab plane and 2.39 along c, with a root mean square of 3.10. On their own k-mesh, these sums have 0.45 states per eV and atom at the Fermi level.", "The resistivity times λ is 17.9 × 10⁻¹⁶ Ω m² in the ab plane and 36.4 along c, with a harmonic mean of 21.5.", "The remaining notes are on the crystal's structure and ground state.", "The magnetic order is undecided, since the lowest states are too close to rank with confidence."]}, "run_times": {"this_property": ["r²SCAN single point with band energies, 11 runs (24 atoms, 256 k-points, spin-polarised): from 5.5 min (bands at 72 k-points) to 19 min (bands at 420 k-points) on 16 vCPUs, summing to 2.3 h.", "BoltzTraP2, band interpolation and Boltzmann transport, 5 runs (24 atoms, 22 bands): from 4 s (24 irreducible k-points) to 11 s (1,064 irreducible k-points) on 4 vCPUs, summing to 31 s.", "Together these used 37 vCPU-hours."]}}